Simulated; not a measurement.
{"series": "Ions by the loss of Br from SeBrₙ, in the gas", "what_changes": "the number of Br ligands, n", "about": "These values are gathered from the members' own records, and the series may have further members that aren't given here. A pair of members is compared in the methods that have both. The methods disagree on it if two put it in opposite orders, each by more than any stated margin, and it's otherwise too close to tell if one is within that margin. Signs are counted likewise. A percentage is null where the mean size is within the margin. Agreement between methods doesn't show that they're right.", "quantities": [{"quantity": "the threshold at 0 K of dissociative attachment, with the electron on what is lost, in eV", "methods_and_checks": ["A threshold is the least energy that an electron has to bring for the parts at rest, with no barrier or resonance calculated, and a negative one means that the step gives out energy. Single points in PySCF, in a triple-zeta basis with diffuse functions (quadruple zeta for CCSD(T)), on ωB97X-D3(BJ) structures, with a shared spin–orbit shift and, unless the value is vertical, zero-point energy. A member may never have been made. Each ion has the lowest form that any start reached. Other isomers weren't searched for, and may lie lower. Thresholds of attachment aren't checked against measurements."], "members": [{"member": "e⁻ + SeBr → Se + Br⁻", "ωB97M-V": -1.0, "PBE0-D3(BJ)": -0.82, "r²SCAN-D4": -0.83, "B2GP-PLYP-D3(BJ)": -0.99, "CCSD(T)": -1.05}, {"member": "e⁻ + SeBr2 → SeBr + Br⁻", "ωB97M-V": -1.34, "PBE0-D3(BJ)": -1.21, "r²SCAN-D4": -1.27, "B2GP-PLYP-D3(BJ)": -1.28, "CCSD(T)": -1.32}, {"member": "e⁻ + SeBr3 → SeBr2 + Br⁻", "ωB97M-V": -2.69, "PBE0-D3(BJ)": -2.33, "r²SCAN-D4": -2.2, "B2GP-PLYP-D3(BJ)": -2.52, "CCSD(T)": -2.69}, {"member": "e⁻ + SeBr4 → SeBr3 + Br⁻", "ωB97M-V": -2.14, "PBE0-D3(BJ)": -2.0, "r²SCAN-D4": -2.05, "B2GP-PLYP-D3(BJ)": -1.99, "CCSD(T)": -2.06}], "agreement": {"margin": 0.05, "all methods": {"on_each_member's_sign": {"agree": 4, "disagree": 0}, "on_each_pair's_order": {"agree": 6, "disagree": 0}}, "PBE0-D3(BJ) against ωB97M-V": {"on_each_member's_sign": {"agree": 4, "disagree": 0}, "on_each_pair's_order": {"agree": 6, "disagree": 0}, "mean_difference": 0.203, "mean_absolute_difference_as_percent_of_the_mean_size": 11.3, "mean_absolute_difference_in_changes_between_members_as_percent_of_their_mean_size": 12.4}, "r²SCAN-D4 against ωB97M-V": {"on_each_member's_sign": {"agree": 4, "disagree": 0}, "on_each_pair's_order": {"agree": 6, "disagree": 0}, "mean_difference": 0.205, "mean_absolute_difference_as_percent_of_the_mean_size": 11.4, "mean_absolute_difference_in_changes_between_members_as_percent_of_their_mean_size": 22.8}, "B2GP-PLYP-D3(BJ) against ωB97M-V": {"on_each_member's_sign": {"agree": 4, "disagree": 0}, "on_each_pair's_order": {"agree": 6, "disagree": 0}, "mean_difference": 0.0975, "mean_absolute_difference_as_percent_of_the_mean_size": 5.4, "mean_absolute_difference_in_changes_between_members_as_percent_of_their_mean_size": 9.7}, "CCSD(T) against ωB97M-V": {"on_each_member's_sign": {"agree": 4, "disagree": 0}, "on_each_pair's_order": {"agree": 6, "disagree": 0}, "mean_difference": 0.0125, "mean_absolute_difference_as_percent_of_the_mean_size": 2.1, "mean_absolute_difference_in_changes_between_members_as_percent_of_their_mean_size": 7.0}}}, {"quantity": "the threshold at 0 K of dissociative ionisation, in eV", "methods_and_checks": ["A threshold is the least energy that an electron has to bring for the parts at rest, with no barrier or resonance calculated, and a negative one means that the step gives out energy. Single points in PySCF, in a triple-zeta basis with diffuse functions (quadruple zeta for CCSD(T)), on ωB97X-D3(BJ) structures, with a shared spin–orbit shift and, unless the value is vertical, zero-point energy. A member may never have been made. Each ion has the lowest form that any start reached. Other isomers weren't searched for, and may lie lower. The check that follows covers only the members that are marked as within it. On 16 measured thresholds of dissociative ionisation (of halomethanes, three hydrides and three carbonyls), ωB97M-V is off by a mean of 0.25 eV (2.1%), which passes the limit of 3% that was set beforehand, as do its trends."], "members": [{"member": "e⁻ + SeBr → Se⁺ + Br + 2 e⁻", "ωB97M-V": 11.95, "PBE0-D3(BJ)": 12.17, "r²SCAN-D4": 12.28, "B2GP-PLYP-D3(BJ)": 11.87, "CCSD(T)": 11.8}, {"member": "e⁻ + SeBr2 → SeBr⁺ + Br + 2 e⁻", "ωB97M-V": 11.02, "PBE0-D3(BJ)": 11.11, "r²SCAN-D4": 11.07, "B2GP-PLYP-D3(BJ)": 11.0, "CCSD(T)": 11.06}, {"member": "e⁻ + SeBr3 → SeBr2⁺ + Br + 2 e⁻", "ωB97M-V": 9.5, "PBE0-D3(BJ)": 9.75, "r²SCAN-D4": 9.85, "B2GP-PLYP-D3(BJ)": 9.6, "CCSD(T)": 9.57}, {"member": "e⁻ + SeBr4 → SeBr3⁺ + Br + 2 e⁻", "ωB97M-V": 8.93, "PBE0-D3(BJ)": 9.21, "r²SCAN-D4": 9.34, "B2GP-PLYP-D3(BJ)": 9.11, "CCSD(T)": 9.04}], "agreement": {"margin": 0.05, "all methods": {"on_each_member's_sign": {"agree": 4, "disagree": 0}, "on_each_pair's_order": {"agree": 6, "disagree": 0}}, "PBE0-D3(BJ) against ωB97M-V": {"on_each_member's_sign": {"agree": 4, "disagree": 0}, "on_each_pair's_order": {"agree": 6, "disagree": 0}, "mean_difference": 0.21, "mean_absolute_difference_as_percent_of_the_mean_size": 2.0, "mean_absolute_difference_in_changes_between_members_as_percent_of_their_mean_size": 5.7}, "r²SCAN-D4 against ωB97M-V": {"on_each_member's_sign": {"agree": 4, "disagree": 0}, "on_each_pair's_order": {"agree": 6, "disagree": 0}, "mean_difference": 0.285, "mean_absolute_difference_as_percent_of_the_mean_size": 2.8, "mean_absolute_difference_in_changes_between_members_as_percent_of_their_mean_size": 10.4}, "B2GP-PLYP-D3(BJ) against ωB97M-V": {"on_each_member's_sign": {"agree": 4, "disagree": 0}, "on_each_pair's_order": {"agree": 6, "disagree": 0}, "mean_difference": 0.045, "mean_absolute_difference_as_percent_of_the_mean_size": 0.9, "mean_absolute_difference_in_changes_between_members_as_percent_of_their_mean_size": 8.5}, "CCSD(T) against ωB97M-V": {"on_each_member's_sign": {"agree": 4, "disagree": 0}, "on_each_pair's_order": {"agree": 6, "disagree": 0}, "mean_difference": 0.0175, "mean_absolute_difference_as_percent_of_the_mean_size": 0.9, "mean_absolute_difference_in_changes_between_members_as_percent_of_their_mean_size": 7.7}}}, {"quantity": "the threshold at 0 K of dissociative attachment, with the electron on what remains, in eV", "methods_and_checks": ["A threshold is the least energy that an electron has to bring for the parts at rest, with no barrier or resonance calculated, and a negative one means that the step gives out energy. Single points in PySCF, in a triple-zeta basis with diffuse functions (quadruple zeta for CCSD(T)), on ωB97X-D3(BJ) structures, with a shared spin–orbit shift and, unless the value is vertical, zero-point energy. A member may never have been made. Each ion has the lowest form that any start reached. Other isomers weren't searched for, and may lie lower. Thresholds of attachment aren't checked against measurements."], "members": [{"member": "e⁻ + SeBr → Se⁻ + Br", "ωB97M-V": 0.25, "PBE0-D3(BJ)": 0.45, "r²SCAN-D4": 0.44, "B2GP-PLYP-D3(BJ)": 0.31, "CCSD(T)": 0.25}, {"member": "e⁻ + SeBr2 → SeBr⁻ + Br", "ωB97M-V": -0.52, "PBE0-D3(BJ)": -0.3, "r²SCAN-D4": -0.29, "B2GP-PLYP-D3(BJ)": -0.44, "CCSD(T)": -0.52}, {"member": "e⁻ + SeBr3 → SeBr2⁻ + Br", "ωB97M-V": -1.92, "PBE0-D3(BJ)": -1.61, "r²SCAN-D4": -1.54, "B2GP-PLYP-D3(BJ)": -1.79, "CCSD(T)": -1.87}, {"member": "e⁻ + SeBr4 → SeBr3⁻ + Br", "ωB97M-V": -2.85, "PBE0-D3(BJ)": -2.51, "r²SCAN-D4": -2.44, "B2GP-PLYP-D3(BJ)": -2.66, "CCSD(T)": -2.77}], "agreement": {"margin": 0.05, "all methods": {"on_each_member's_sign": {"agree": 4, "disagree": 0}, "on_each_pair's_order": {"agree": 6, "disagree": 0}}, "PBE0-D3(BJ) against ωB97M-V": {"on_each_member's_sign": {"agree": 4, "disagree": 0}, "on_each_pair's_order": {"agree": 6, "disagree": 0}, "mean_difference": 0.268, "mean_absolute_difference_as_percent_of_the_mean_size": 19.3, "mean_absolute_difference_in_changes_between_members_as_percent_of_their_mean_size": 4.8}, "r²SCAN-D4 against ωB97M-V": {"on_each_member's_sign": {"agree": 4, "disagree": 0}, "on_each_pair's_order": {"agree": 6, "disagree": 0}, "mean_difference": 0.302, "mean_absolute_difference_as_percent_of_the_mean_size": 21.8, "mean_absolute_difference_in_changes_between_members_as_percent_of_their_mean_size": 7.6}, "B2GP-PLYP-D3(BJ) against ωB97M-V": {"on_each_member's_sign": {"agree": 4, "disagree": 0}, "on_each_pair's_order": {"agree": 6, "disagree": 0}, "mean_difference": 0.115, "mean_absolute_difference_as_percent_of_the_mean_size": 8.3, "mean_absolute_difference_in_changes_between_members_as_percent_of_their_mean_size": 4.1}, "CCSD(T) against ωB97M-V": {"on_each_member's_sign": {"agree": 4, "disagree": 0}, "on_each_pair's_order": {"agree": 6, "disagree": 0}, "mean_difference": 0.0325, "mean_absolute_difference_as_percent_of_the_mean_size": 2.3, "mean_absolute_difference_in_changes_between_members_as_percent_of_their_mean_size": 2.7}}}]}